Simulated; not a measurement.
{"fragment": "Zn(Me-amd)", "formula": "ZnC4H9N2", "abbreviations": {"Me-amd": "N,N'-dimethylacetamidinate, C4H9N2"}, "face": "Ni(111)", "about": "Part of a network of reactions for the thermal atomic layer deposition of Ni on itself. The slab was cut from the crystal at rev-vdW-DF2's lattice (a = 3.497 Å), and is 6.1 Å thick, with its lowest 50% of atoms held. It's a magnet in rev-vdW-DF2, with up to 0.7 μB on an atom, and the learned potentials that proposed its structures take no spin. In rev-vdW-DF2's tests of this slab with Cl, CO and an adatom, a finer k-mesh than the energies' moved an energy of adsorption by up to 0.01 eV (0.8%), a wider cell (where the site was the same) by 0.007 eV (0.4%), and more held layers by 0.01 eV (0.6%), where the percentages are of those energies' mean size. r²SCAN+rVV10 makes the clean slab a stronger magnet than rev-vdW-DF2 does (0.81 μB an atom against 0.65), and can stand apart on it: counted from CH₄ and H₂, it puts a C atom 0.48 eV higher, against at most 0.13 on the pure metals without spin.", "method": "Plane-wave PAW DFT. rev-vdW-DF2 made the structures and vibrations, from starts that learned potentials proposed, and r²SCAN+rVV10, optB88-vdW and RPBE are single points on those structures. optB88-vdW is close kin to rev-vdW-DF2, so their agreement shows little, and RPBE has no dispersion, so it binds large fragments too weakly. A star marks what is adsorbed. Each fragment is alone in its cell on a clean face, where a film that grows is crowded and rough. Energies are electronic, with no zero-point energy unless they say so. The slab is Ni64, with its lowest 32 atoms held, in a cell of 0.85 nm² by 25 Å, with a dipole correction. Its k-mesh is 2×2 shifted for structures and 3×3 shifted for energies, which are extrapolated from a Gaussian smearing of 0.2 eV. Each energy had a search for lower electronic states. rev-vdW-DF2's also tested for a magnet, and the other methods have spin only where it found one. Free molecules and solids were relaxed in rev-vdW-DF2 too, in cells and meshes of their own, and each method has one cutoff for them and the slab. Atoms count as bonded within 1.22 times the sum of their covalent radii plus 0.1 Å, and hollows of different stacking aren't told apart. Wavenumbers are with the slab held still, so by the reduced mass the stretch of a bond to one of its atoms is too low, by up to about half where that atom is much the lighter.", "search": "The learned potential PET-MAD relaxed 112 starts, which were made by docking it at random sites. It then tried 96 changes to the lowest. Another learned potential relaxed 144 more starts. DFT relaxed 5 of the proposed structures.", "known_errors": ["Against 9 binding energies of H, O and small molecules on Ru, Rh and Ir, derived from measurements, the mean absolute error was 0.33 eV (29% of the mean size) in rev-vdW-DF2, 0.49 (43%) in r²SCAN+rVV10, 0.33 (29%) in optB88-vdW and 0.29 (25%) in RPBE. In rev-vdW-DF2, all of them were too strong. RPBE's error is mostly that of NH₃ and two alkanes, which it binds too weakly or not at all. In rev-vdW-DF2, 7 differences between them of over 0.2 eV (0.61 on average) were 25% off, and 100% had the right sign. So rev-vdW-DF2 missed our pass mark (0.2 eV and 25%, with differences under 50% off and 85% right in sign). Trends between faces are barely tested. No measured case had a halogen, a precursor or a large ligand, or was on Mo or a compound.", "In all 26 whole reactions that were checked against tabulated enthalpies (of metal halides, carbonyls and RuO₄), all four methods put the way from the gaseous precursor to the film too far uphill, by a mean 1.6 to 1.9 eV a molecule (47% to 57% of the mean size). Their spread doesn't show this error, and how it's shared among the steps is unknown.", "A random 75 early fragments were searched again, about three times as hard and from another seed. In rev-vdW-DF2 that found a state over 0.1 eV lower (3% of a mean formation energy) in 6 of them, by at most 0.8 eV. The larger ones among them had had about 50 to 65 starts on PET-MAD, where later ones have 112."], "first_starts_that_became_something_else_on_PET-MAD": {"Zn* + Me-amd*": 48}, "formation_energy_eV": {"reaction": "Zn(solid) + 4 CH4(g) + 2 NH3(g) → Zn(Me-amd)* + 6.5 H2(g)", "rev-vdW-DF2": 3.17, "r²SCAN+rVV10": 3.7, "optB88-vdW": 2.98, "RPBE": 5.09, "range": "2.11 eV, 56% of their mean size (0.72 eV without RPBE)", "signs": "agree"}, "in_rev-vdW-DF2": {"bonded": "Zn to 3 Ni; N to 1 Ni", "bonds_to_the_slab_Å": {"Zn1–Ni(s)": [2.37, 2.38, 2.41], "N12–Ni(s)": [1.97]}, "own_bonds_Å": {"Zn1–N6": 1.92, "C2–N6": 1.46, "N6–C7": 1.34, "C7–C8": 1.51, "C7–N12": 1.34, "N12–C13": 1.47}, "bader_charge_e": 0.1, "bader_charges_e": {"Zn1": 0.55, "C2": 0.35, "N6": -1.15, "C7": 1.02, "C8": 0.01, "N12": -1.08, "C13": 0.31}, "work_function_eV": {"clean": 5.33, "with_it": 3.72}, "d_band_centre_of_the_bonded_atoms_when_clean_eV": -1.46, "moment_of_the_cell_μB": {"clean": 41.45, "with_it": 40.79}, "largest_move_of_a_slab_atom_Å": 0.38, "wavenumbers_cm-1": "42 62 66 84 91 111 122 163 170 206 216 260 278 299 366 411 517 545 636 815 966 999 1023 1067 1082 1088 1128 1147 1343 1353 1376 1401 1412 1416 1429 1444 1445 1457 1490 2820 2877 2904 2940 2949 2953 3004 3010 3067", "poses_and_their_eV_above_it_on_the_structures_mesh": [["Zn to 3 Ni; N to 1 Ni", 0.0], ["Zn to 3 Ni; N to 2 Ni", 0.04], ["Zn to 3 Ni; N to 2 Ni; C to 1 Ni; N to 1 Ni", 0.11], ["Zn to 3 Ni; N to 2 Ni; C to 1 Ni; N to 1 Ni", 0.16]], "structure_Å": "Zn1 0.00 0.00 1.85; C2 1.86 0.32 4.09; H3 2.90 0.63 3.90; H4 1.80 -0.76 3.90; H5 1.63 0.48 5.16; N6 0.91 1.00 3.22; C7 0.77 2.33 3.25; C8 1.45 3.08 4.38; H9 0.94 2.91 5.34; H10 2.48 2.72 4.49; H11 1.49 4.16 4.18; N12 0.07 2.99 2.32; C13 -0.45 4.30 2.73; H14 0.26 5.13 2.56; H15 -0.77 4.30 3.79; H16 -1.37 4.51 2.14; Ni(s) -0.03 -1.58 0.03; Ni(s) -1.31 0.57 -0.04; Ni(s) 1.27 0.58 -0.08; Ni(s) -0.02 2.68 0.38"}, "doubts": ["Some of these results are doubtful; see the notes after them."], "notes_on_the_results": {"doubts": ["In DFT 1 of its 5 starts didn't stay whole, and the lowest of those became Zn* + Me-amd*, so this minimum may be a high and short-lived one, whose energy is no guide to how strongly the face binds it."]}, "run_times": ["a search for a fragment's poses with the learned potential PET-MAD (80 atoms): 895 s on 16 vCPUs (Intel Xeon).", "relaxations with a learned potential, and not DFT (80 atoms): 19 s on one shared H100.", "rev-vdW-DF2 relaxation of a slab, 6 runs (64 to 80 atoms): 78 to 840 s each on 16 vCPUs (AMD EPYC, Intel Xeon).", "rev-vdW-DF2 single point on a slab, with a search for lower electronic states, 4 runs (64 to 80 atoms): 123 to 547 s each on 16 vCPUs (AMD EPYC, Intel Xeon).", "r²SCAN+rVV10 single point on a slab, with a search for lower electronic states, 2 runs (64 to 80 atoms): 532 to 859 s each on 16 vCPUs (AMD EPYC).", "optB88-vdW single point on a slab, with a search for lower electronic states, 2 runs (64 to 80 atoms): 295 to 463 s each on 16 vCPUs (Intel Xeon).", "RPBE single point on a slab, with a search for lower electronic states, 2 runs (64 to 80 atoms): 187 to 268 s each on 16 vCPUs (AMD EPYC, Intel Xeon).", "rev-vdW-DF2 force constants of an adsorbate by finite differences in the DFT code, 3 runs (80 atoms): 747 to 1,162 s each on 16 vCPUs (AMD EPYC, Intel Xeon)."]}